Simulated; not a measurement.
{"series": "Capture at the levels of In_Hf in monoclinic HfO₂", "what_changes": "the charge", "about": "These values are gathered from the members' own records, and the series may have further members that aren't given here. A pair of members is compared in the methods that have both. The methods disagree on it if two put it in opposite orders, each by more than any stated margin, and it's otherwise too close to tell if one is within that margin. Signs are counted likewise. A percentage is null where the mean size is within the margin. Agreement between methods doesn't show that they're right.", "quantities": [{"quantity": "the level above the valence band, in eV", "methods_and_checks": ["DFT, in supercells of 120 to 224 sites, with the screened hybrid HSE06, r²SCAN with 1/ε∞ of exact exchange (DD-r²SCAN), the middle-range hybrid HISS and plain r²SCAN. Each has its own band edges and its own curves, along the line between the two charges' minima. A small v is a vacancy. HSE06's levels passed their lab check, missing 55 measured ones, mostly in Si, Ge and GaN, by 0.13 eV on average (10% of the gap), while HISS's and r²SCAN's failed it. HSE06's differences within a host missed by 0.14 eV, nearly their own mean size, its only three in oxides were about 0.4 eV too shallow, and no gate oxide or silicon nitride was checked."], "members": [{"member": "(+1/0)", "note": "Its own record has further notes. The search for starts, in HSE06 or r²SCAN, met a state well under its own lowest In_Hf(+1), at this charge or another, in which the host had rearranged further or another defect had formed. That state wasn't taken as a start. The search for starts, in HSE06 or r²SCAN, met a state well under its own lowest In_Hf(0), at this charge or another, in which the host had rearranged further or another defect had formed. That state wasn't taken as a start.", "HSE06": 0.37, "DD-r²SCAN": 0.85, "HISS": 0.88}, {"member": "(0/-1)", "note": "Its own record has further notes. The search for starts, in HSE06 or r²SCAN, met a state well under its own lowest In_Hf(0), at this charge or another, in which the host had rearranged further or another defect had formed. That state wasn't taken as a start.", "HSE06": 0.59, "DD-r²SCAN": 1.03, "HISS": 1.06, "r²SCAN": 0.09}], "agreement": {"margin": 0.03, "all methods": {"on_each_member's_sign": {"agree": 2, "disagree": 0}, "on_each_pair's_order": {"disagree": 0}}, "DD-r²SCAN against HSE06": {"on_each_member's_sign": {"agree": 2, "disagree": 0}, "on_each_pair's_order": {"disagree": 0}, "mean_difference": 0.46, "mean_absolute_difference_as_percent_of_the_mean_size": 95.8, "mean_absolute_difference_in_changes_between_members_as_percent_of_their_mean_size": 18.2}, "HISS against HSE06": {"on_each_member's_sign": {"agree": 2, "disagree": 0}, "on_each_pair's_order": {"disagree": 0}, "mean_difference": 0.49, "mean_absolute_difference_as_percent_of_the_mean_size": 102.1, "mean_absolute_difference_in_changes_between_members_as_percent_of_their_mean_size": 18.2}}}, {"quantity": "the mean of the two charges' relaxation energies, in eV", "methods_and_checks": ["DFT, in supercells of 120 to 224 sites, with the screened hybrid HSE06, r²SCAN with 1/ε∞ of exact exchange (DD-r²SCAN), the middle-range hybrid HISS and plain r²SCAN. Each has its own band edges and its own curves, along the line between the two charges' minima. A small v is a vacancy. These missed their lab check: 20 in HSE06, mostly in GaN, were too large by 0.17 eV on average (53% of their mean), as an offset and not a factor, though changes within a host were good to 28%."], "members": [{"member": "(+1/0)", "note": "Its own record has further notes. HSE06's, DD-r²SCAN's and HISS's rest on an extended curve.", "HSE06": 1.1, "DD-r²SCAN": 1.19, "HISS": 1.34}, {"member": "(0/-1)", "note": "Its own record has further notes. HSE06's, DD-r²SCAN's and HISS's rest on an extended curve.", "HSE06": 1.31, "DD-r²SCAN": 1.29, "HISS": 1.44, "r²SCAN": 0.32}], "agreement": {"margin": 0.03, "all methods": {"on_each_member's_sign": {"agree": 2, "disagree": 0}, "on_each_pair's_order": {"disagree": 0}}, "DD-r²SCAN against HSE06": {"on_each_member's_sign": {"agree": 2, "disagree": 0}, "on_each_pair's_order": {"disagree": 0}, "mean_difference": 0.035, "mean_absolute_difference_as_percent_of_the_mean_size": 4.6, "mean_absolute_difference_in_changes_between_members_as_percent_of_their_mean_size": 52.4}, "HISS against HSE06": {"on_each_member's_sign": {"agree": 2, "disagree": 0}, "on_each_pair's_order": {"disagree": 0}, "mean_difference": 0.185, "mean_absolute_difference_as_percent_of_the_mean_size": 15.4, "mean_absolute_difference_in_changes_between_members_as_percent_of_their_mean_size": 52.4}}}, {"quantity": "the classical barrier to capturing a hole, in eV, where the level is in the gap and the curves give one under 2.5", "methods_and_checks": ["DFT, in supercells of 120 to 224 sites, with the screened hybrid HSE06, r²SCAN with 1/ε∞ of exact exchange (DD-r²SCAN), the middle-range hybrid HISS and plain r²SCAN. Each has its own band edges and its own curves, along the line between the two charges' minima. A small v is a vacancy. These missed their lab check: half of 16 in HSE06 were 0.12 to 2.3 eV where the measured activation energy is under 0.09, so a high one doesn't show that the real capture is slow."], "members": [{"member": "(+1/0)", "note": "Its own record has further notes. HSE06's, DD-r²SCAN's and HISS's rest on an extended curve.", "DD-r²SCAN": 0.02, "HISS": 0.04}, {"member": "(0/-1)", "note": "Its own record has further notes. HSE06's, DD-r²SCAN's and HISS's rest on an extended curve.", "HSE06": 0.07, "DD-r²SCAN": 0.0, "HISS": 0.01, "r²SCAN": 0.04}]}]}